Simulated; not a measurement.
{"formula": "La6Co2Au", "space_group": "Immm", "property": "magnetic ground state among collinear orders", "method": {"name": "r²SCAN", "program": "dft", "known_error": "On metals of V to Ni other than oxides and halides in our tests, it told rightly whether a magnet has a net moment or is an antiferromagnet in 82 of 96, made strong magnets' net moments 14% too large on average, and gave moments to 13 of 22 that have no magnetic order. Its competing phases and elements may have used any of our builds. Put on one zero, their energies agreed within 0.13 meV per atom in nine of ten, but about one magnetic run in fifty ended in another state."}, "notes": ["The values leave out spin–orbit coupling.", "r²SCAN puts the magnetic metals Cr, Fe and Co too low in energy beside many of their compounds, so one that has been made can seem unstable, most of all where that element is among its competing phases."], "structure": {"cell": {"a": 9.322, "b": 10.334, "c": 10.459}, "sites": [["La", "8l", 0, 0.2924, 0.2046], ["La", "8m", 0.1976, 0, 0.1651], ["La", "8n", 0.311, 0.3286, 0], ["Co", "4g", 0, 0.1585, 0], ["Co", "4i", 0, 0, 0.361], ["Au", "2b", 0, 0.5, 0.5], ["Au", "2d", 0.5, 0, 0.5]], "relaxed_in": "r²SCAN", "starting_structure": "a calculated one from the Alexandria database"}, "values": {"magnetic_order": "none", "kind_of_order_is_decided_in_this_method": true, "net_moment_μB_per_formula_unit": 0.0}, "ground_state": {"method": "r²SCAN", "program": "dft", "energy_above_hull_meV_per_atom": 49}, "notes_on_the_results": {"notes": ["No lower state came from starting with parallel or opposed spins. The first, coarse run had moments, which died in the relaxation."]}}